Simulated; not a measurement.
{"formula": "BaY2S4", "space_group": "Pnma", "property": "core-level binding energy in X-ray photoemission", "of": {"line": "S 2p3/2"}, "method": {"name": "HSE06 without the valence electrons' spin–orbit coupling, with a core electron taken out of one atom in a supercell of 84 atoms, and the valence electrons relaxed (ΔSCF)", "program": "dft", "known_error": "In our tests without moments, this calculation in HSE06 missed 25 measured lines of B to Ti by 0.45 eV on average, mostly on the low side."}, "notes": ["The hole leaves the supercell charged. The DFT code adds 0.29 eV for its periodic images, with the electrons' permittivity of 5.3 to 5.6 that it gives in r²SCAN.", "Counted from the valence band's top, an energy tells as much of that top as of the atom's charge, and a spectrum that is counted from the Fermi level would lie higher.", "The sites of S are numbered as the structure lists them, and a value without a site is the mean over its atoms.", "The energies are the calculation's own, with no measured line to set their scale. In the supercell, the DFT code's search for a lower state of the electrons was off. Satellites, vibrations and surfaces are left out.", "The remaining notes are on the crystal's structure and ground state.", "The gap in r²SCAN+rVV10 is typically 20 to 30% too narrow, by our tests."], "structure": {"cell": {"a": 12.217, "b": 4.031, "c": 14.492}, "sites": [["Ba", "4c", 0.2424, 0.25, 0.1618], ["Y", "4c", 0.0678, 0.25, 0.3916], ["Y", "4c", 0.0788, 0.25, 0.8984], ["S", "4c", 0.0818, 0.25, 0.5774], ["S", "4c", 0.2925, 0.25, 0.8358], ["S", "4c", 0.3748, 0.25, 0.5234], ["S", "4c", 0.478, 0.25, 0.283]], "relaxed_in": "r²SCAN+rVV10", "starting_structure": "a calculated one from the Materials Project"}, "values": {"binding_energy_from_the_valence_band_top_eV": 159.52, "binding_energy_from_the_valence_band_top_by_site_eV": {"S1": 159.56, "S2": 159.62, "S3": 159.52, "S4": 159.38}, "counted_from": "the valence band's top"}, "ground_state": {"method": "r²SCAN+rVV10", "program": "dft", "energy_above_hull_meV_per_atom": 0, "magnetic_order": "none"}, "notes_on_the_results": {"notes": ["The same calculation in plain r²SCAN gives a mean of 161.91 eV. Part of that difference is the core's own, and alike in all of the element's crystals."]}, "run_times": {"this_property": ["HSE06 single point (28 atoms, 6 k-points): 22 s on 16 vCPUs (AMD EPYC).", "r²SCAN DFPT permittivity and Born charges with their ground state (28 atoms, 24 k-points, further k-points of its own for the field's response): 65 s on 16 vCPUs (AMD EPYC).", "pydefect, image-charge correction: 3 s on 4 vCPUs (AMD EPYC).", "HSE06 ΔSCF core-level binding energy from a ground state and a spin-polarised core-hole run, 4 runs (84 atoms, 2 k-points): 22 to 30 min each on 32 vCPUs (Intel Xeon), summing to 99 min.", "r²SCAN+rVV10 single point (28 atoms, 6 k-points): 12 s on 4 vCPUs (AMD EPYC).", "r²SCAN single point (28 atoms, 6 k-points): 10 s on 4 vCPUs (AMD EPYC).", "r²SCAN ΔSCF core-level binding energy from a ground state and a spin-polarised core-hole run, 4 runs (84 atoms, 2 k-points): 64 to 85 s each on 16 vCPUs (AMD EPYC), summing to 4.8 min.", "Together these used 54 vCPU-hours."]}}